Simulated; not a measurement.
{"formula": "NH4Be2(BO3)F2", "space_group": "R3", "property": "Bader charges", "method": {"name": "r²SCAN+rVV10, with Bader's analysis of the density", "program": "our DFT code", "known_error": "In our tests on over 100 crystals, our DFT code's and VASP's mean charges of an element differed by 0.01 e in the median, and by about 0.3 e at most, in perchlorates, where our DFT code's match a calculation with all the electrons."}, "notes": ["Sites are numbered by element in the order of the structure's list, and are given only where an element's atoms differ by 0.05 e or more.", "A Bader charge is not an oxidation state: in a salt it's usually smaller, and in an alloy it also counts how the atoms share the space.", "Our own script averages the atoms' charges, and gives any maximum of the density on a bond between two like atoms of a non-metal or metalloid to those atoms.", "The remaining notes are on the crystal's structure and ground state.", "The gap in r²SCAN+rVV10 is typically 20 to 30% too narrow, by our tests."], "values": {"mean_charges_e": {"N": -1.15, "H": 0.5, "Be": 1.77, "B": 2.43, "O": -1.69, "F": -0.88}, "charges_of_unlike_sites_e": {"H1": 0.46, "H2": 0.52}, "mean_basin_volumes_Å3": {"N": 14.4, "H": 2.6, "Be": 1.3, "B": 1.7, "O": 15.0, "F": 16.2}}, "structure": {"cell": {"a": 4.439, "c": 18.847}, "sites": [["N", "3a", 0, 0, 0], ["H", "3a", 0, 0, 0.0538], ["H", "9b", 0.08, 0.5424, 0.6493], ["Be", "3a", 0, 0, 0.1939], ["Be", "3a", 0, 0, 0.8011], ["B", "3a", 0, 0, 0.4986], ["O", "9b", 0.025, 0.6679, 0.1653], ["F", "3a", 0, 0, 0.2762], ["F", "3a", 0, 0, 0.7213]], "relaxed_in": "r²SCAN+rVV10", "starting_structure": "a calculated one from the Open Quantum Materials Database"}, "ground_state": {"method": "r²SCAN+rVV10", "program": "our DFT code", "energy_above_hull_meV_per_atom": 0, "magnetic_order": "none"}, "run_times": {"this_property": ["Our DFT code, r²SCAN+rVV10 single point with Bader charges (13 atoms, 392 k-points): 15 s on 4 vCPUs (AMD EPYC)."]}}